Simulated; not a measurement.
{"step": "Nb(N(CH3)2)* → Nb(CH3NCH2)* + H*", "face": "NbSi₂(10-12)", "about": "Part of a network of reactions for the thermal atomic layer deposition of NbSi2 on itself. The slab was cut from the crystal at rev-vdW-DF2's lattice (a = 4.810, c = 6.607 Å), and is 7.6 Å thick, with its lowest 52% of atoms held and Si outermost. In rev-vdW-DF2 it had the lowest surface energy, by only 1 to 3%, of 24 endings of 6 low-index faces that aren't polar, each in its smallest cell, at chemical potentials midway between those of the film's equilibria with its two neighbouring solids. In rev-vdW-DF2's tests of this slab with Cl, CO and an adatom, a finer k-mesh than the energies' moved an energy of adsorption by up to 0.006 eV (0.5%), a wider cell (where the site was the same) by 0.01 eV (1.0%), and more held layers by 0.03 eV (2.5%), where the percentages are of those energies' mean size.", "method": "Plane-wave PAW DFT in our DFT code. rev-vdW-DF2 made the structures and vibrations, from starts that learned potentials proposed, and r²SCAN+rVV10, optB88-vdW and RPBE are single points on those structures. optB88-vdW is close kin to rev-vdW-DF2, so their agreement shows little, and RPBE has no dispersion, so it binds large fragments too weakly. A star marks what is adsorbed. Each fragment is alone in its cell on a clean face, where a film that grows is crowded and rough. Energies are electronic, with no zero-point energy unless they say so. The slab is Nb27Si60, with its lowest 45 atoms held, in a cell of 1.53 nm² by 25 Å, with a dipole correction. Its k-mesh is 2×2 shifted for structures and 3×3 shifted for energies, which are extrapolated from a Gaussian smearing of 0.2 eV. Each energy had a search for lower electronic states. rev-vdW-DF2's also tested for a magnet, and the other methods have spin only where it found one. Wavenumbers are with the slab held still, so by the reduced mass the stretch of a bond to one of its atoms is too low, by up to about half where that atom is much the lighter. Reactants and products are each at their lowest found, and apart, from runs that aren't among those timed here. Atoms count as bonded within 1.22 times the sum of their covalent radii plus 0.1 Å, and hollows of different stacking aren't told apart.", "search": "The learned potential PET-MAD began 18 scans and 40 guesses with the bonds half made, and refined the lowest, which it also tried at 24 other places. Another learned potential climbed from 32 copies of the lowest tops. DFT tried 4 of the lowest paths, and a lower one may exist. Moves between sites and conformers are taken to be faster than the step. One calculator jumped between all these structures, which is the likely cause of any warning on its trajectory's energy.", "known_errors": ["Against 15 barriers of small molecules on Ru, Rh, Ir and NiAl, derived from measurements (three are those of functionals that match molecular beams, one of them RPBE), the mean absolute error was 0.41 eV (46% of the mean size) in rev-vdW-DF2, 0.50 (55%) in r²SCAN+rVV10, 0.35 (39%) in optB88-vdW and 0.16 (18%) in RPBE. On average rev-vdW-DF2 put the 7 from the gas 0.56 eV (77%) too low, the 5 splittings on the surface 0.29 eV (31%) too low and the 3 recombinations 0.28 eV (22%) too high. In rev-vdW-DF2, 29 differences between them of over 0.2 eV (0.87 on average) were 58% off, and 86% had the right sign. So rev-vdW-DF2 missed our pass mark (0.2 eV and 25%, with differences under 50% off and 85% right in sign). RPBE met it. Trends between faces are barely tested. No measured case had a halogen, a precursor or a large ligand, or was on Mo or a silicide.", "In all 26 whole reactions that were checked against tabulated enthalpies (of metal halides, carbonyls and RuO₄), all four methods put the way from the gaseous precursor to the film too far uphill, by a mean 1.6 to 1.9 eV a molecule (47% to 57% of the mean size). Their spread doesn't show this error, and how it's shared among the steps is unknown.", "A random 162 steps were searched again on PET-MAD alone, about three times as hard and from another seed. In rev-vdW-DF2 its top was over 0.1 eV lower (about 14% of a typical barrier) in 24, and that much higher in 11. Only 10 of the lower ones were converged saddles that lead to the products, and those were at most 0.5 eV lower.", "As a test of the program alone, VASP made r²SCAN+rVV10 single points on the same structures for 1099 steps of smaller fragments without spin. Its barriers differed from our DFT code's by a mean 0.004 eV (0.6% of their mean size), and by at most 0.03."], "outcome": "The top is a saddle that was converged on DFT's forces, with a negative curvature along its mode. DFT relaxations from its two sides gave the structures before and after it. Those could stop at 0.05 eV/Å, so either may be a shelf and no true minimum.", "top_above_the_reactants_eV": {"rev-vdW-DF2": 1.0, "r²SCAN+rVV10": 1.12, "optB88-vdW": 1.06, "RPBE": 1.16, "range": "0.16 eV, 15% of their mean size (0.12 eV without RPBE)"}, "reaction_energy_eV": {"rev-vdW-DF2": 0.17, "r²SCAN+rVV10": 0.16, "optB88-vdW": 0.19, "RPBE": 0.34, "range": "0.18 eV, 84% of their mean size (0.03 eV without RPBE)", "signs": "agree"}, "rates": {"about": "By transition-state theory, at kT/h over the highest in free energy of the top and the two sides, with no tunnelling, diffusion or count of equivalent paths. Where two fragments meet, a constant is per site, and is to be multiplied by both coverages. The adsorbate's atoms vibrate harmonically on a rigid slab, with imaginary modes and those under 50 cm⁻¹ raised to that, which understates the entropy of what is loosely bound.", "°C": [200, 300, 400], "forward": {"rev-vdW-DF2_zero_point_change_to_the_top_eV": -0.17, "rev-vdW-DF2_prefactor_over_the_top_at_300_°C_per_s": "2.9e+12", "log10_rate_constant_per_s": {"rev-vdW-DF2": [3.6, 5.2, 6.3], "r²SCAN+rVV10": [2.3, 4.1, 5.4], "optB88-vdW": [3.0, 4.7, 5.9], "RPBE": [1.9, 3.8, 5.1], "range": [1.7, 1.4, 1.2], "range_without_RPBE": [1.3, 1.1, 0.9]}}, "backward": {"rev-vdW-DF2_zero_point_change_to_the_top_eV": -0.05, "rev-vdW-DF2_prefactor_over_the_top_at_300_°C_per_s": "2.6e+13", "log10_rate_constant_per_s": {"rev-vdW-DF2": [5.0, 6.5, 7.6], "r²SCAN+rVV10": [3.6, 5.4, 6.6], "optB88-vdW": [4.6, 6.2, 7.3], "RPBE": [5.2, 6.7, 7.7], "range": [1.6, 1.3, 1.1], "range_without_RPBE": [1.4, 1.1, 1.0]}}}, "in_rev-vdW-DF2": {"apart": {"Nb(N(CH3)2)*": "Nb to 2 Nb and 5 Si", "Nb(CH3NCH2)*": "Nb to 2 Nb and 5 Si; C to 1 Si", "H*": "H to 1 Nb and 1 Si"}, "along_the_path": {"before": {"eV_against_the_top_on_the_structures_mesh": -1.0, "parting_C7–H9_Å": 1.12, "bonded": "Nb to 2 Nb and 5 Si"}, "top": {"eV_against_the_top_on_the_structures_mesh": 0.0, "parting_C7–H9_Å": 1.77, "bonded": "Nb to 2 Nb and 5 Si; H to 1 Nb"}, "after": {"eV_against_the_top_on_the_structures_mesh": -0.21, "parting_C7–H9_Å": 2.71, "bonded": "Nb to 2 Nb and 5 Si; H to 1 Nb"}}, "at_the_top": {"bonds_to_the_slab_Å": {"Nb1–Si(s)": [2.57, 2.58, 2.73, 2.79, 2.85], "Nb1–Nb(s)": [2.98, 3.32], "H9–Nb(s)": [2.21]}, "own_bonds_Å": {"Nb1–N6": 2.04, "C2–N6": 1.45, "Nb1–C7": 2.33, "N6–C7": 1.38, "Nb1–H9": 1.87}, "bader_charge_e": 0.52, "bader_charges_e": {"Nb1": 1.17, "C2": 0.36, "N6": -1.13, "C7": 0.26}, "work_function_eV": {"clean": 4.98, "with_it": 4.44}, "d_band_centre_of_the_bonded_atoms_when_clean_eV": 0.64, "largest_move_of_a_slab_atom_Å": 0.23, "wavenumbers_cm-1": "693i 43 63 108 139 162 185 189 231 297 380 490 547 774 937 994 1050 1079 1166 1262 1391 1420 1437 1443 1482 2881 2930 2944 3011 3011", "structure_Å": "Nb1 0.00 0.00 0.95; C2 1.09 -2.15 3.16; H3 0.43 -3.03 3.04; H4 1.35 -2.07 4.23; H5 2.01 -2.31 2.58; N6 0.42 -0.94 2.71; C7 -0.91 -0.71 2.97; H8 -1.57 -1.57 3.15; H9 -1.75 -0.45 1.44; H10 -1.20 0.20 3.52; Si(s) 0.00 0.23 -1.61; Nb(s) -2.40 -0.72 -0.66; Nb(s) 0.77 2.76 -0.72; Si(s) 1.79 -1.36 -0.61; Si(s) -0.62 -2.52 -0.09; Si(s) 2.49 0.99 0.00; Si(s) -1.62 1.81 0.09"}}, "run_times": ["a search for a fragment's poses with the learned potential PET-MAD (97 atoms): 598 s on 16 vCPUs (AMD EPYC).", "a search for a step's saddles with the learned potential PET-MAD (97 atoms): 1,925 s on 16 vCPUs (AMD EPYC).", "rev-vdW-DF2 search for a saddle and its ends in our DFT code, with the learned potential PET-MAD choosing the steps, 2 runs (97 atoms): 770 to 1,241 s each on 16 vCPUs (AMD EPYC, Intel Xeon).", "rev-vdW-DF2 relaxation of a slab in our DFT code (87 atoms): 33 s on 16 vCPUs (AMD EPYC).", "rev-vdW-DF2 single point on a slab in our DFT code, with a search for lower electronic states, 3 runs (87 to 97 atoms): 16 to 443 s each on 16 vCPUs (AMD EPYC, Intel Xeon).", "r²SCAN+rVV10 single point on a slab in our DFT code, with a search for lower electronic states, 2 runs (87 to 97 atoms): 89 to 370 s each on 16 vCPUs (AMD EPYC, Intel Xeon).", "optB88-vdW single point on a slab in our DFT code, with a search for lower electronic states, 2 runs (87 to 97 atoms): 48 to 174 s each on 16 vCPUs (AMD EPYC, Intel Xeon).", "RPBE single point on a slab in our DFT code, with a search for lower electronic states, 2 runs (87 to 97 atoms): 24 to 61 s each on 16 vCPUs (AMD EPYC, Intel Xeon).", "searches for saddles and their ends with a learned potential, and not DFT (97 atoms): 9 s on one shared H100.", "rev-vdW-DF2 force constants of an adsorbate by finite differences in our DFT code, 2 runs (97 atoms): 443 to 1,029 s each on 16 vCPUs (AMD EPYC, Intel Xeon)."]}